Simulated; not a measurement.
{"formula": "Li2AlBr5", "space_group": "Pnnm", "property": "electric field gradients and quadrupole couplings", "method": {"name": "r²SCAN+rVV10", "program": "dft", "known_error": "In our tests on 74 crystals, 83 quadrupole couplings of various elements lay typically 10% from the measured ones, and within 25% four times in five, though small ones can be far off."}, "notes": ["The gradients are for atoms at rest. Vzz is the tensor's principal value of largest size. A coupling is the size of eQVzz/h, for the isotope's tabulated quadrupole moment Q (Stone, IAEA, INDC(NDS)-0833, 2021). A site's number counts its element's sites in the structure's order.", "The remaining notes are on the crystal's structure and ground state.", "The gap of a halide in r²SCAN+rVV10 is typically 25 to 35% too narrow, by our tests."], "structure": {"cell": {"a": 10.489, "b": 12.171, "c": 7.386}, "sites": [["Li", "4e", 0, 0, 0.2258], ["Li", "4g", 0.0445, 0.2741, 0], ["Al", "4g", 0.3625, 0.772, 0], ["Br", "4g", 0.1385, 0.094, 0], ["Br", "4g", 0.1875, 0.6576, 0], ["Br", "4g", 0.4589, 0.3447, 0], ["Br", "8h", 0.1349, 0.3878, 0.254]], "relaxed_in": "r²SCAN+rVV10", "starting_structure": "a calculated one from the Alexandria database"}, "values": {"sites": {"Li1": {"Vzz_1e21_V_per_m2": 0.144, "asymmetry": 0.3, "isotope": "7Li", "quadrupole_coupling_size_MHz": 0.14, "highest_NQR_line_MHz": 0.071}, "Li2": {"Vzz_1e21_V_per_m2": -0.082, "asymmetry": 0.17, "isotope": "7Li", "quadrupole_coupling_size_MHz": 0.079, "highest_NQR_line_MHz": 0.04}, "Al": {"Vzz_1e21_V_per_m2": 0.78, "asymmetry": 0.48, "isotope": "27Al", "quadrupole_coupling_size_MHz": 2.77, "highest_NQR_line_MHz": 0.798}, "Br1": {"Vzz_1e21_V_per_m2": -3.11, "asymmetry": 0.23, "Vzz_axis": "at 85° to its shortest bond (to Li)", "isotope": "79Br", "quadrupole_coupling_size_MHz": 23.2, "highest_NQR_line_MHz": 11.7}, "Br2": {"Vzz_1e21_V_per_m2": 27.7, "asymmetry": 0.36, "Vzz_axis": "towards a neighbouring Al", "isotope": "79Br", "quadrupole_coupling_size_MHz": 207, "highest_NQR_line_MHz": 106}, "Br3": {"Vzz_1e21_V_per_m2": 24.4, "asymmetry": 0.24, "Vzz_axis": "towards a neighbouring Al", "isotope": "79Br", "quadrupole_coupling_size_MHz": 182, "highest_NQR_line_MHz": 92.1}, "Br4": {"Vzz_1e21_V_per_m2": 27.6, "asymmetry": 0.31, "Vzz_axis": "towards a neighbouring Al", "isotope": "79Br", "quadrupole_coupling_size_MHz": 206, "highest_NQR_line_MHz": 104}}}, "ground_state": {"method": "r²SCAN+rVV10", "program": "dft", "energy_above_hull_meV_per_atom": 54, "magnetic_order": "none"}, "notes_on_the_results": {"notes": ["By Löwdin's projections, Br2's p orbital along the axis of Vzz holds 1.64 electrons, and the two across it 1.91 each on average; Br3's p orbital along the axis of Vzz holds 1.65 electrons, and the two across it 1.90 each on average; Br4's p orbital along the axis of Vzz holds 1.63 electrons, and the two across it 1.90 each on average. These counts move charge from anions to cations, so they compare only between sites with like neighbours, and to about 0.03 electron. In our tests such counts followed large changes of a gradient, but not always those of about 10%."]}, "run_times": {"this_property": ["r²SCAN+rVV10 single point with electric field gradients (32 atoms, 54 k-points): 13 s on 16 vCPUs (Intel Xeon).", "r²SCAN+rVV10 single point (32 atoms, 54 k-points): 19 s on 16 vCPUs (Intel Xeon).", "Together these used 8.5 vCPU-minutes."]}}